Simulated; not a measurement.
{"formula": "Y2CoCrO6", "space_group": "P2_1/c", "property": "effective masses", "method": {"name": "r²SCAN+U without spin–orbit coupling or phonons, as the bare bands' conductivity masses, averaged over each edge's carriers at 300 K", "program": "The DFT code and BoltzTraP2 26.3.1"}, "notes": ["A carrier's mass is the harmonic mean over directions.", "The distance to the next band is the least at one k-point, among the states within 0.1 eV of the edge.", "A density-of-states mass is that of one band with both spins which would hold as many carriers.", "The moments are held in their order, which a real crystal may have lost at 300 K. Another order, even of nearly the same energy, can halve or double a heavy mass.", "These masses can depend strongly on the U, and with the same U two codes differed by a quarter in one of our tests. Real carriers in such a crystal may hop as small polarons, which are left out.", "Coordinates of k are in the reciprocal axes of the conventional cell.", "The remaining notes are on the crystal's structure and ground state.", "In our tests on oxides, the gap in r²SCAN with a U missed measured ones by 0.5 eV on average, and was about as often too wide as too narrow.", "r²SCAN+U can choose the wrong magnetic order, or give one to a crystal that really has none."], "caution": "Some of these results are doubtful; see the notes after them.", "structure": {"cell": {"a": 5.2, "b": 5.484, "c": 9.079, "beta": 124.72}, "sites": [["Y", "4e", 0.2317, 0.0681, 0.7497], ["Co", "2a", 0, 0, 0], ["Cr", "2d", 0.5, 0, 0.5], ["O", "4e", 0.1398, 0.2013, 0.4478], ["O", "4e", 0.2509, 0.6965, 0.4485], ["O", "4e", 0.3482, 0.0315, 0.2466]], "relaxed_in": "r²SCAN+U (U = 2.3 eV on Co and 1 eV on Cr)", "starting_structure": "a guess, made by putting other elements into another crystal's structure, and relaxing or resizing it with learned potentials"}, "values": {"electron_mass_mₑ": 3.4, "electron_masses_by_direction_mₑ": {"along a": 2.5, "along b": 2.6, "normal to the ab plane": 11}, "electron_density_of_states_mass_mₑ": 3.9, "effective_density_of_conduction_states_at_300_K_per_cm3": 1.9e+20, "conduction_bottom_at": "Γ", "distance_to_the_next_conduction_band_of_its_spin_eV": 0.0, "distance_to_the_conduction_bottom_of_the_other_spin_eV": 0.14, "hole_mass_mₑ": 3.8, "hole_masses_by_direction_mₑ": {"along b": 3.6, "at 14° from the normal to the ab plane": 3.7, "at 14° from a": 4.0}, "hole_density_of_states_mass_mₑ": 4.8, "effective_density_of_valence_states_at_300_K_per_cm3": 2.6e+20, "valence_top_at": "zone-boundary point k = (0.5, 0.5, −0.5)", "distance_to_the_next_valence_band_of_its_spin_eV": 0.0, "distance_to_the_valence_top_of_the_other_spin_eV": 0.8}, "ground_state": {"method": "r²SCAN+U", "program": "dft", "energy_above_hull_meV_per_atom": 6, "magnetic_order": "ferromagnetic"}, "notes_on_the_results": {"notes": ["Two bands of one spin meet at the valence top, to within 5 meV.", "The gap of these bands, 1.87 eV, is well under HSE06's, 3.26, but HSE06 can overstate the gaps of such compounds, so either may be the nearer."], "on_the_method": {"known_error": "We have no test on magnets or on bands as narrow as its electrons' and holes', whose masses depend strongly on the functional and the U, and whose real carriers often hop as small polarons."}}, "run_times": {"this_property": ["r²SCAN+U single point with band energies, 5 runs (20 atoms, 200 k-points, spin-polarised): from 41 s (bands at 78 k-points) to 59 s (bands at 320 k-points) on 16 vCPUs (AMD EPYC), summing to 4.1 min.", "BoltzTraP2, band interpolation and Boltzmann transport (20 atoms, 13 bands, 593 irreducible k-points): 10 s on 4 vCPUs (AMD EPYC).", "Together these used 66 vCPU-minutes."]}}